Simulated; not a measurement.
{"film": "amorphous In–Ga oxide (In:Ga = 1:2)", "defect": "one H in an oxygen vacancy", "method": "Plane-wave PAW DFT in VASP 6.6.1, with the potentials In_d, Ga_d_GW, Zn, O and H, at 450 eV, in a periodic amorphous cell of about 72 metal atoms, made self-consistent at the one k-point (¼, ¼, ¼). Each run begins with a rough one in PBEsol, which in a charged cell gives a BRMIX warning, as it starts from neutral atoms. Every run is a single point at a structure that r²SCAN relaxed in our DFT code, in a cell that a learned potential had quenched. A defect's structure is a minimum from a search about one site. It needn't be the lowest there, nor its charge the stable one. The cell has one defect for about 100 O, and a uniform background cancels any charge. Its O are matched to the perfect film's by the least movement, which also names any vacant site, and a distance from the defect is from the nearest of that site and its H. r²SCAN and LAK are meta-GGAs, and HSE06 is a screened hybrid. A quadrupole coupling, as NMR sees it, is C_Q = eQV_zz/h, where V_zz is the largest principal value in size of the electric field gradient at the nucleus, with the atoms at rest and no spin. η is that tensor's asymmetry, from 0 to 1, and near 1 the sign of C_Q means little. Q is 2.85783 for ²H, −25.58 for ¹⁷O, 772 for ¹¹⁵In, 107 for ⁷¹Ga and 122 for ⁶⁷Zn, in mb (Pyykkö, Mol. Phys. 116, 1328, 2018), the last good to 8%. The cores are frozen, so their polarisation is left out. The atoms described are any H, any hydroxyl's O, the nearest metal to any H on metal and, where electrons are trapped, the nearby metal or pair of metals whose spheres gain most s electrons in r²SCAN. Beside an H, those must also match the metals that hold the electrons in our DFT code. If that leaves no O or no metal, the most changed one is added, which is that within 4 Å whose 1s level the defect moves most, up or down. In, Ga and Zn count as bonded to O within 2.65, 2.35 and 2.5 Å, and to H within 2.45, 2.2 and 2.25, and H to O within 1.3.", "film's_making": "The film is modelled by 8 cubic, periodic and stoichiometric cells of 180 atoms, with no surface and no hydrogen of their own. A learned potential cooled each from a melt, at 10 K/ps from 1,900 to 700 K, at no pressure. r²SCAN relaxed the cells to zero pressure, though a cube keeps a shear stress of about 1 GPa, and aged them: it put a vacancy (neutral, and +2) or a proton at each O, or a hydride beside each metal atom, relaxed, undid that and relaxed again, and kept any form that was over 0.04 eV lower with no O–O or metal–metal bond. A wider search can still find lower ones. A sputtered or ALD film isn't made so, and its structure may differ.", "known_errors": "Against PySCF's r²SCAN with all electrons in 11 small molecules, the gradients at In, Ga and Zn were on average 10 to 12% too small with the usual potentials, and 2 to 4% with semicore ones, which free the next s and p shells. With either they were about 4% too small at O, and 3% too large at H. In four cells of amorphous InGaZnO₄, semicore potentials raised In's by 10%, Ga's by 9% and Zn's by 4%. No value here is corrected for that. In five defects' cells with the usual potentials, a cutoff of 600 eV or four k-points moved an element's in r²SCAN by under 1% on average. No larger cell was tried, and no second code has repeated a film.", "lab_check": "Against seven measured couplings of Zn, Ga and O in crystalline oxides and hydroxides, r²SCAN's median miss was 20%, which misses our bar of 15%, LAK's 20% and HSE06's 18%. r²SCAN's were 20 to 26% too small at three Ga, 43% at the one Zn, and up to 17% too large at three O. With semicore potentials, which we tried afterwards, its median miss was 18%. We found none at In or H, or in a film.", "series": "Quadrupole couplings: single H atoms in oxygen vacancies in amorphous In–Ga oxide (In:Ga = 1:2)", "cell": {"name": "cell 1, site 140", "atoms_with_no_defect": "In24 Ga48 O108", "side_Å": 13.02, "film's_density_g/cm³": 5.82}, "charge": "−1", "hydrogen_is": "H on metal", "metals_about_the_vacant_site_in_the_perfect_film": "In2Ga2", "atoms_within_4_Å_of_the_defect_or_described_below,_by_their_numbers_in_this_cell,_xyz_in_Å": "the vacant site: 0.76 0.15 0.31; H 179: 0.00 0.00 0.00; Ga 55: 0.48 -0.52 -1.46; Ga 24: -1.46 0.26 1.08; O 131: 1.37 -2.04 -0.42; O 111: -0.10 1.41 -1.97; O 178: -0.35 -0.09 2.56; In 5: 2.91 1.45 0.30; O 88: -1.92 -1.55 0.66; In 22: 0.53 2.75 0.06; O 130: -1.11 2.16 1.07; In 23: 1.29 -1.26 2.51; O 157: -0.92 -1.44 -2.33; O 98: 2.74 0.32 2.43; O 115: -2.71 0.70 -0.85; O 138: 3.73 -0.45 -0.24; O 78: 2.00 -0.68 -2.50; In 10: -2.76 -1.47 -1.22; Ga 50: -1.92 1.77 -2.19; Ga 33: 3.12 -1.92 -1.24; O 150: 2.79 1.82 -2.14; O 160: -3.06 0.82 2.05; Ga 58: 0.72 -3.71 -0.83; O 83: 3.03 -2.36 2.20; Ga 47: 1.19 2.39 -2.91", "about_this_form": ["Its H is bonded as at charge +1, and metals nearby trap the two further electrons. Except in Ga-rich films with no In, such forms nearly always lie over their site's form at +1 in HSE06, even with the Fermi level at the conduction edge."], "nuclei": [{"nucleus": "²H of atom 179", "is": "an H on metal", "neighbours_(and_how_many_O_each_metal_has)": "Ga at 1.63 Å (4 O), Ga at 1.84 Å (5 O); nearest O at 2.43 and 2.49 Å", "C_Q_MHz": {"r²SCAN": 0.082, "LAK": 0.085, "HSE06": 0.085}, "η": {"r²SCAN": 0.1, "LAK": 0.09, "HSE06": 0.11}}, {"nucleus": "¹⁷O of atom 178", "is": "the most changed O within 4 Å", "neighbours_(and_how_many_O_each_metal_has)": "Ga at 1.88 Å (5 O), Ga at 1.91 Å (5 O), In at 2.02 Å (5 O)", "from_the_defect_Å": 2.51, "in_the_perfect_film": "Ga at 1.84 Å (5 O), Ga at 1.88 Å (5 O), In at 2.04 Å (5 O)", "moved_from_there_Å": 0.21, "in_the_perfect_film_in_r²SCAN": {"C_Q_MHz": 4.64, "η": 0.31}, "C_Q_MHz": {"r²SCAN": 5.65, "LAK": 5.3, "HSE06": 5.9}, "η": {"r²SCAN": 0.07, "LAK": 0.08, "HSE06": 0.07}}, {"nucleus": "⁷¹Ga of atom 55", "is": "the nearest metal to an H on metal", "neighbours": "O at 1.85, 1.89, 2.04 and 2.08 Å; H at 1.63 Å; nearest metal Ga at 3.00 Å", "from_the_defect_Å": 1.63, "in_the_perfect_film": "O at 1.84, 1.89, 1.89, 1.96 and 2.27 Å; nearest metal Ga at 2.93 Å", "moved_from_there_Å": 0.14, "in_the_perfect_film_in_r²SCAN": {"C_Q_MHz": 15.8, "η": 0.61}, "C_Q_MHz": {"r²SCAN": -20.2, "LAK": -20.6, "HSE06": -21.0}, "η": {"r²SCAN": 0.44, "LAK": 0.45, "HSE06": 0.45}}, {"nucleus": "¹¹⁵In of atom 22", "is": "a metal with a share of the trapped electrons", "neighbours": "O at 2.02, 2.08 and 2.51 Å; nearest metal In at 2.72 Å", "from_the_defect_Å": 2.62, "in_the_perfect_film": "O at 2.03, 2.06, 2.11, 2.21 and 2.29 Å; nearest metal Ga at 2.86 Å", "moved_from_there_Å": 1.37, "s_electrons_gained_in_r²SCAN": 0.15, "in_the_perfect_film_in_r²SCAN": {"C_Q_MHz": 356, "η": 0.4}, "C_Q_MHz": {"r²SCAN": 489, "LAK": 491, "HSE06": 517}, "η": {"r²SCAN": 0.56, "LAK": 0.6, "HSE06": 0.55}}, {"nucleus": "¹¹⁵In of atom 5", "is": "a metal with a share of the trapped electrons", "neighbours": "O at 2.14, 2.24, 2.37, 2.41 and 2.47 Å; nearest metal In at 2.72 Å", "from_the_defect_Å": 2.52, "in_the_perfect_film": "O at 2.06, 2.15, 2.16, 2.21 and 2.23 Å; nearest metal Ga at 3.06 Å", "moved_from_there_Å": 0.34, "s_electrons_gained_in_r²SCAN": 0.12, "in_the_perfect_film_in_r²SCAN": {"C_Q_MHz": 267, "η": 0.52}, "C_Q_MHz": {"r²SCAN": -308, "LAK": -315, "HSE06": -326}, "η": {"r²SCAN": 0.69, "LAK": 0.67, "HSE06": 0.68}}], "other_atoms_within_4_Å": {"columns": "the atom (and its neighbours), its distance from the defect in Å, C_Q in MHz in the perfect film in r²SCAN, the same here in r²SCAN, LAK and HSE06, and η here in r²SCAN", "rows": ["Ga 24 (5 O and 1 H, was 5 O) 1.84 -13.6 -13.8 -14.0 -14.6 0.76", "O 131 (Ga3) 2.39 3.98 3.09 2.91 3.21 0.24", "O 111 (InGa3) 2.43 -2.91 2.77 2.59 2.89 0.74", "O 88 (In2Ga) 2.55 5.22 5.43 5.05 5.70 0.33", "O 130 (InGa2) 2.65 5.35 5.55 5.21 5.76 0.25", "In 23 (5 O) 2.67 379 474 468 499 0.65", "O 157 (InGa2) 2.89 5.97 5.70 5.31 5.91 0.21", "O 98 (In2Ga2) 2.91 -2.90 -2.98 -2.83 -3.09 0.21", "O 115 (In2Ga2, was In2Ga) 2.93 4.20 3.13 2.92 3.29 0.30", "O 138 (InGa2) 3.08 4.97 4.21 4.02 4.36 0.68", "O 78 (Ga3) 3.19 -5.77 -4.73 -4.55 -4.88 0.97", "In 10 (5 O) 3.36 -244 293 290 308 0.84", "Ga 50 (4 O) 3.41 -15.6 -11.4 -11.4 -12.0 0.47", "Ga 33 (5 O, was 4 O) 3.51 -18.9 -16.5 -16.7 -17.1 0.27", "O 150 (InGa3, was InGa2) 3.59 4.15 -2.26 -2.16 -2.39 0.35", "O 160 (In2Ga2) 3.77 -1.79 -1.96 -1.79 -2.13 0.64", "Ga 58 (4 O) 3.87 20.0 15.5 15.4 15.9 0.77", "O 83 (In2Ga) 3.87 5.37 5.79 5.33 6.09 0.55", "Ga 47 (4 O, was 5 O) 3.95 -11.8 -25.6 -25.6 -26.8 0.20"]}, "run_times": ["r²SCAN ground state, with core levels and field gradients, in VASP, 2 runs (180 atoms): 533 to 678 s each on 16 vCPUs (AMD EPYC, Intel Xeon).", "LAK ground state, with core levels and field gradients, in VASP (180 atoms): 860 s on 16 vCPUs (Intel Xeon).", "HSE06 ground state, with core levels and field gradients, in VASP (180 atoms): 3,394 s on 16 vCPUs (AMD EPYC)."]}